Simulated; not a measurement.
{"formula": "Mg2Ge2As3P", "space_group": "C2", "property": "elastic stiffness", "method": {"name": "r²SCAN, from the stresses under strains of about 1% with the atoms relaxed, at 0 K", "program": "dft", "known_error": "In our tests of r²SCAN on semiconductors and insulators without moments, the bulk modulus was typically 6% from the measured one (167 crystals), and the shear modulus 4%, mostly too high (57)."}, "notes": ["The constants are the independent ones, in Voigt's notation, with x along a and y in the plane of a and b.", "The first three moduli are a polycrystal's, as Hill's means of Reuss's and Voigt's bounds, and they give the sound speeds and the Debye temperature. The hydrostatic bulk modulus is a single crystal's, in the limit of zero pressure. The minimum conductivity is Cahill's estimate of what vibrations alone would carry in the same solid fully disordered, at high temperature, and isn't the crystal's.", "An elastically stable crystal can still have unstable vibrations.", "The remaining notes are on the crystal's structure and ground state.", "The gap in r²SCAN is typically 20 to 30% too narrow, by our tests."], "structure": {"cell": {"a": 12.411, "b": 5.931, "c": 5.892, "beta": 117.86}, "sites": [["Mg", "4c", 0.1209, 0, 0.8637], ["Ge", "4c", 0.1235, 0.488, 0.3786], ["As", "2a", 0, 0.7149, 0], ["As", "4c", 0.2501, 0.7412, 0.727], ["P", "2b", 0, 0.2741, 0.5]], "relaxed_in": "r²SCAN", "starting_structure": "a calculated one from the Open Quantum Materials Database"}, "values": {"bulk_modulus_GPa": 62.4, "shear_modulus_GPa": 30.7, "young_modulus_GPa": 79.2, "poisson_ratio": 0.29, "elastically_stable": true, "elastic_constants_GPa": {"C11": 100, "C12": 49.1, "C13": 32.6, "C22": 98.2, "C23": 46.6, "C33": 109, "C44": 37.7, "C55": 26.1, "C66": 42.4, "C15": -16.4, "C25": 2.6, "C35": 8.1, "C46": 3.1}, "density_g_per_cm3": 3.89, "hydrostatic_bulk_modulus_GPa": 62.1, "bulk_modulus_bounds_GPa": [62.1, 62.6], "shear_modulus_bounds_GPa": [28.3, 33.2], "universal_anisotropy_index": 0.86, "bulk_over_shear_modulus": 2.03, "young_moduli_along_x_y_z_GPa": [61.3, 62.6, 81.6], "linear_compressibilities_along_x_y_z_per_TPa": [6.43, 4.44, 5.23], "longitudinal_sound_speed_km_per_s": 5.15, "transverse_sound_speed_km_per_s": 2.81, "mean_sound_speed_km_per_s": 3.13, "debye_temperature_K": 324, "minimum_lattice_thermal_conductivity_W_per_m_K": 0.72}, "ground_state": {"method": "r²SCAN", "program": "dft", "energy_above_hull_meV_per_atom": 12, "magnetic_order": "none"}, "run_times": {"this_property": ["r²SCAN relaxation in a fixed cell for the elastic constants, 5 runs (8 atoms, 96 k-points): from 27 s to 2.5 min (both of those: 4 steps) on 4 vCPUs, summing to 5.0 min.", "r²SCAN relaxation in a fixed cell for the elastic constants, 4 runs (8 atoms, 96 k-points): from 9 s (4 steps) to 23 s (5 steps) on 16 vCPUs, summing to 60 s.", "Together these used 36 vCPU-minutes."]}}